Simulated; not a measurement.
{"formula": "Mg3Nb2O8", "space_group": "Cmce", "property": "Seebeck coefficient against doping and temperature", "of": {"carriers": "electrons"}, "method": {"name": "Boltzmann equation at a constant relaxation time, on r²SCAN's bands with spin–orbit coupling", "program": "The DFT code and BoltzTraP2 26.3.1", "known_error": "In our only tests with gaps over 1 eV in r²SCAN, on three oxides and TiCoSb, whose gaps reach 2.2 eV, it fell short of all 14 measured coefficients, typically by a third. Our checks add no k-points between the lines that a note describes, so a value can occasionally be off by several times what they show, above all where many bands cross near an edge, as in a supercell."}, "notes": ["Each mass is that of one parabolic band with as many electrons and the same conductivity or Seebeck coefficient.", "The values without an axis are for grains of all orientations side by side.", "While one sign of carrier conducts, the coefficient depends on how the relaxation time changes with energy, and not on its length. The second set of values has scattering in proportion to the density of states, which in doped crystals missed measurements by more, nearly always falling short, and sometimes had the wrong sign.", "Doping only moves the Fermi level in the static crystal's bands, which is crude at 10²¹ per cm³. Phonon drag and polarons are left out, and whether the crystal can be so doped or so heated isn't calculated.", "The remaining notes are on the crystal's structure and ground state.", "In a wide-gap oxide of Ti, V, Nb, Ta, Mo or W, the gap in r²SCAN is typically 0 to 15% below the measured edge of absorption, by our tests."], "caution": "Some of these results are doubtful; see the notes after them.", "values": {"net_doping_per_cm3": [1e+18, 1e+19, 1e+20, 1e+21], "seebeck_coefficient_microvolt_per_K": {"300 K": [-677, -478, -283, -110], "600 K": [-778, -579, -382, -193], "900 K": [-836, -637, -439, -245]}, "seebeck_coefficient_with_scattering_by_density_of_states_microvolt_per_K": {"300 K": [-627, -429, -232, -42], "600 K": [-713, -515, -317, -122], "900 K": [-773, -574, -376, -180]}, "seebeck_coefficient_by_axis_microvolt_per_K": {"a": {"300 K": [-686, -488, -294, -129], "600 K": [-822, -624, -427, -244], "900 K": [-891, -693, -495, -302]}, "b": {"300 K": [-666, -468, -271, -86], "600 K": [-754, -556, -358, -167], "900 K": [-813, -615, -417, -222]}, "c": {"300 K": [-681, -482, -287, -118], "600 K": [-777, -579, -381, -191], "900 K": [-826, -628, -430, -234]}}, "conductivity_over_relaxation_time_1e18_per_ohm_m_s": {"300 K": [0.0078, 0.078, 0.76, 5.8], "600 K": [0.004, 0.04, 0.39, 3.4], "900 K": [0.0024, 0.024, 0.24, 2.2]}, "conductivity_over_relaxation_time_by_axis_1e18_per_ohm_m_s": {"a": {"300 K": [0.003, 0.03, 0.29, 2.3], "600 K": [0.0019, 0.019, 0.18, 1.7], "900 K": [0.0014, 0.014, 0.14, 1.4]}, "b": {"300 K": [0.0075, 0.075, 0.73, 5.1], "600 K": [0.0033, 0.033, 0.33, 2.6], "900 K": [0.0018, 0.018, 0.18, 1.6]}, "c": {"300 K": [0.013, 0.13, 1.3, 9.8], "600 K": [0.0068, 0.068, 0.67, 5.8], "900 K": [0.004, 0.04, 0.4, 3.6]}}, "fermi_level_above_the_conduction_band_bottom_eV": {"300 K": [-0.15, -0.08, -0.02, 0.06], "600 K": [-0.37, -0.25, -0.13, 0.0], "900 K": [-0.61, -0.44, -0.26, -0.07]}, "conductivity_mass_in_electron_masses": {"300 K": [3.6, 3.6, 3.7, 4.9], "600 K": [7.0, 7.0, 7.1, 8.4], "900 K": [12, 12, 12, 13]}, "seebeck_mass_in_electron_masses": {"300 K": [4.1, 4.1, 4.1, 4.0], "600 K": [4.5, 4.5, 4.5, 4.5], "900 K": [4.7, 4.7, 4.7, 4.7]}, "highest_power_factor_over_relaxation_time_1e10_W_per_m_K2_s": {"300 K": 8.2, "600 K": 13, "900 K": 13}, "doping_at_that_power_factor_per_cm3": {"300 K": 4e+20, "600 K": 1e+21, "900 K": 1e+21}, "seebeck_coefficient_at_that_power_factor_microvolt_per_K": {"300 K": -170, "600 K": -193, "900 K": -245}, "gap_of_these_bands_eV": 4.99}, "structure": {"cell": {"a": 6.124, "b": 11.861, "c": 8.574}, "sites": [["Mg", "4a", 0, 0, 0], ["Mg", "8e", 0.25, 0.1305, 0.25], ["Nb", "8f", 0, 0.1246, 0.6176], ["O", "8f", 0, 0.0012, 0.2423], ["O", "8f", 0, 0.2434, 0.2322], ["O", "16g", 0.2418, 0.1162, 0.4917]], "relaxed_in": "r²SCAN", "starting_structure": "a guess, made by putting other elements into another crystal's structure, and relaxing or resizing it with learned potentials"}, "ground_state": {"method": "r²SCAN", "program": "dft", "energy_above_hull_meV_per_atom": 46, "magnetic_order": "none"}, "notes_on_the_results": {"notes": ["The bands have a gap of 4.99 eV, against a gap of 4.99 eV without spin–orbit coupling.", "Within 0.3 eV of their bottom, the conduction bands have minima at the zone-boundary point k = (0, 1, 0) (one valley), at a point near k = (0.22, 0.53, 0) (4 valleys, 0.12 eV higher), at Γ (one valley, 0.21 eV higher), at a point near k = (0.39, 0.19, 0) (2 valleys, 0.21 eV higher) and further off at other points. Here k is in the reciprocal axes of the conventional cell. Valleys with a barrier of under 15 meV between them count as one. Where two bands cross, the interpolation can make the crossing look like a valley.", "The sums count the calculated bands' states within 1.2 eV of the band edges, with BoltzTraP2's limit on the Fermi function's argument (fd._FD_XMAX) set to 60. For the second set, our script finds the mean squared velocity at each energy in bins of 0.005 meV, on up to eight randomly shifted k-meshes.", "BoltzTraP2 interpolated the bands from 252 k-points that symmetry leaves distinct, and misses further points near the edges by about 2 meV. The crystal's lattice planes lie up to 8.6 Å apart, so each k-point near a band edge was put on a line of 16 across the zone, at right angles to those planes. As a check, the sums were repeated with lines of half as many, and with a Fourier series that is smoother from one line to the next, each time with other random shifts. That changes the given tables of Seebeck coefficients and conductivities by 3% or less, with a coefficient's size taken as at least 86 μV/K and at most 500.", "The highest power factor is sought among the dopings of 10¹⁷ to 10²¹ per cm³ that give the coefficient the carriers' own sign, and leave the Fermi level within 0.5 eV of the gap. At 600 and 900 K it is still rising at one of those limits."]}, "run_times": {"this_property": ["r²SCAN+SOC single point with band energies, 2 runs (26 atoms, 45 k-points): 25 s (bands at 34 k-points) and 55 s (bands at 91 k-points) on 16 vCPUs (AMD EPYC).", "r²SCAN+SOC single point with band energies (26 atoms, 45 k-points, bands at 173 k-points): 3.7 min on 16 vCPUs (Intel Xeon).", "BoltzTraP2, band interpolation and Boltzmann transport, 3 runs (26 atoms, 27 bands): from 22 s (252 irreducible k-points) to 26 s (131 irreducible k-points) on 4 vCPUs (AMD EPYC), summing to 72 s.", "BoltzTraP2, band interpolation and search for valleys (26 atoms, 27 bands, 85 irreducible k-points): 3 s on 4 vCPUs (AMD EPYC).", "Together these used 86 vCPU-minutes."]}}